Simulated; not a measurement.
{"formula": "Cd2Ge2AsP3", "space_group": "C2", "property": "second-order optical susceptibility", "method": {"name": "r²SCAN perturbation theory to third order, for the electrons at low frequency with the ions held", "program": "The DFT code, with our own scripts for the figures over directions", "known_error": "In our tests on CdTe, ZnGeP₂, GaAs and ZnO, whose gaps in r²SCAN are under 1.5 eV, the largest entries were 1.2, 1.2, 1.35 and 3.2 times those measured with infrared light (ZnO's by Zu et al., arXiv:2304.14532), and a smaller entry was far rougher."}, "notes": ["The response has local fields but no excitons, and keeps r²SCAN's own gap, which is about 0.9 eV on its k-mesh, though a mesh can miss the band edges.", "d is half of χ⁽²⁾, in Voigt's notation with x along a, y along b and z normal to both. Symmetry, and Kleinman's at low frequency, gives the entries that aren't listed, and all change sign in the inverted crystal.", "A powder's d is Kurtz and Perry's root mean square over orientations, which ignores phase matching. The largest d is a size, without its sign."], "structure": {"cell": {"a": 12.357, "b": 5.797, "c": 5.834, "beta": 117.71}, "sites": [["Cd", "4c", 0.1293, 0, 0.8706], ["Ge", "4c", 0.1266, 0.4874, 0.3812], ["As", "2a", 0, 0.7151, 0], ["P", "2b", 0, 0.2738, 0.5], ["P", "4c", 0.2495, 0.2395, 0.2846]], "relaxed_in": "r²SCAN", "starting_structure": "a calculated one from the Open Quantum Materials Database"}, "values": {"powder_d_pm_per_V": 135, "largest_d_with_pump_and_harmonic_polarised_alike_pm_per_V": 186, "light_polarised_for_that_d": "at θ = 39° from z and φ = 66° from x", "d_pm_per_V": {"d23": 129, "d16": -126, "d14": 96.8, "d22": 1.28}, "refractive_indices_for_light_polarised": {"at θ = 37° from z and φ = 180° from x": 3.382, "along b": 3.384, "at θ = 53° from z and φ = 0° from x": 3.426}, "miller_ratio_pm_per_V": 0.115}, "ground_state": {"method": "r²SCAN", "program": "dft", "energy_above_hull_meV_per_atom": 3, "magnetic_order": "none"}, "notes_on_the_results": {"notes": ["Miller's ratio is the powder's d over the cube of the mean linear susceptibility. The run bounds its own numerical error at 0.03 pm/V in an entry of d.", "The remaining notes are on the crystal's structure and ground state.", "At its size, the gap in r²SCAN is typically 20 to 40% too narrow, by our tests, and can be under half the real one."]}, "run_times": {"this_property": ["r²SCAN DFPT Raman tensors and χ⁽²⁾ with their ground state (8 atoms, 4×4×4 k-mesh, 7×7×7 k-mesh for the density and further k-points of its own for the field's response): 32 min on 16 vCPUs (AMD EPYC)."]}}